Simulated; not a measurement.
{"subject": "Diffusion of one Pt adatom on Pd(100)", "series": ["Adatoms on Pd(100), in which the adatom changes", "Pt adatoms on metals' fcc (100) faces, in which the substrate's metal changes"], "substrate": "The cell has Pd₈₀ and one adatom, in 10.96 × 10.96 Å at 90°, and is 23.2 Å high. It was cut from the fcc crystal (a = 3.875 Å in PBEsol), with close-packed rows along x, and its lowest 32 atoms are held. The clean slab was relaxed in each semilocal method, also from one random shake, which found nothing lower by over 0.02 eV. No other reconstruction was tried, whatever the real face does.", "method": {"PBEsol": "Plane-wave PAW in the DFT code, with a cutoff of 420 eV (the middle of a smooth one), 3 × 3 k-points centred on Γ, Gaussian smearing of 0.15 eV extrapolated to zero, and a dipole correction. Sites and saddles were run without spin, unless a test of each found a lower magnetic state. Each site and saddle is converged to 0.03 eV/Å on DFT's own forces, and each saddle's DFT curvature along its path is negative or nearly zero, unless a doubt says otherwise. Forces had an SCF tolerance of 1e-6 eV an atom, which is looser than the default. Each energy had the default, and the program's search for lower electronic states. In a magnetic slab that search keeps the order of the slab's moments.", "r²SCAN+rVV10": "Converged in the same way at its own lattice constant (+0.4%), with a cutoff of 570 eV. Its points began at PBEsol's, and it had no search of its own for other sites or paths.", "RPBE": "Converged in the same way at its own lattice constant (+2.7%), with a cutoff of 420 eV. Its points began at PBEsol's, and it had no search of its own for other sites or paths.", "search": "The learned potential PET-MAD-S v1.6.0, corrected to this case's 14 PBEsol points, proposed the structures. From 5 unlike places it found 1 site and traced 1 path between sites, and 2 exchanges with one surface atom, of which DFT followed the lowest if it came within about 0.6 eV of the hops. Every energy here is DFT's, but which sites a saddle joins, and the stability of each point in other directions, rest on that corrected potential.", "left_out": "The energies have no zero-point or thermal part, and no spin–orbit coupling. The cell is neutral, and the surface has no defects but those named."}, "known_errors": ["Against 87 measured barriers on flat faces, mostly of metals, r²SCAN+rVV10's median error is 26% (0.08 eV), more often too high than too low, which misses our mark of 20%. Between cases that share an adatom or a substrate and differ by over 0.1 eV, it has the right order in 169 of 186 pairs, with a mean error of 47% of the mean difference. The measurements have errors too, and those of different laboratories sometimes differ severalfold. On the 67 that all three have, the median errors are 25% in r²SCAN+rVV10, 26% in PBEsol and 19% in RPBE.", "Against 26 measured adsorption energies of metal atoms, nearly all on metals, r²SCAN+rVV10's median error is 26% (0.53 eV; always guessing the measured median gives 15%), and it binds too strongly in 21. That misses our mark of 10%.", "A harder search from other starts, begun on another potential, was made for 24 random cases of this sort. It changed none of 31 barriers by over 0.03 eV, and 2 more had a value in only one of the searches. Rearranged structures are only met by chance, and it met one over 0.1 eV below the usual search's lowest in 1 of those cases. In one its lowest site was 1.6 eV (20%) higher.", "In 15 random cases on flat metals, two more layers with a finer k-mesh and more vacuum changed barriers by a mean of 0.01 eV (2% of their mean size) and at most 0.03 eV, and adsorption energies by a mean of 0.04 eV (1% or less of their mean size) and at most 0.14 eV. In 1 case the larger cell gave no barrier. In one more the two cells' lowest sites were unlike structures, 2.8 eV apart.", "In 11 random cases on flat metals, a wider cell changed barriers by a mean of 0.01 eV (3% of their mean size) and at most 0.07 eV, and adsorption energies by a mean of 0.04 eV (1% of their mean size) and at most 0.11 eV. In one more the two cells' lowest sites were unlike structures, 1.1 eV apart."], "meanings": "An adsorption energy is from the clean slab and the free atom, and is negative where the atom binds. A barrier for hopping is the highest saddle on the lowest route that was found from the adatom's lowest site to a copy of it, less that site's energy. A structure counts as rearranged, and not as a site, if an atom of the slab has left its place, or if the adatom lies over 2 Å below where it would touch the slab from above (by covalent radii). In an exchange the adatom takes a surface atom's place, and that atom becomes the adatom. Its barrier also counts from the lowest site.", "doubts": ["Some of these results are doubtful; see the notes after them."], "energies_eV": {"barrier for hopping, in the easiest direction": {"PBEsol": 1.096, "r²SCAN+rVV10": 1.13, "RPBE": 0.919}, "barrier for exchange with a surface atom": {"PBEsol": 0.677, "r²SCAN+rVV10": 0.787, "RPBE": 0.621}, "adsorption energy": {"PBEsol": -5.353, "r²SCAN+rVV10": -5.103, "RPBE": -4.025}}, "agreement_between_methods": ["The barrier for hopping spans 0.211 eV among these 3 methods, or 20% of their mean size.", "The adsorption energy spans 1.328 eV among these 3 methods, or 28% of their mean size.", "Of the easiest hop and exchange, exchange is lower in PBEsol, r²SCAN+rVV10 and RPBE.", "They agree on the sign of each energy that more than one of them gives."], "rates_per_second": {"about": "At 25, 100, 250 and 400 °C, for crossing one copy of that saddle from the site that its barrier counts from, by transition-state theory with no tunnelling or recrossing. Every method takes PBEsol's prefactors, which treat the adatom alone, on a held slab, as a quantum harmonic oscillator. The prefactors haven't been checked against measurements, and an error of 0.1 eV in a barrier changes a rate 49-fold at 25 °C and 5.6-fold at 400 °C.", "hopping, in the easiest direction": {"prefactor": "2.3e12, 2.3e12, 2.3e12, 2.3e12 (from vibrations of 2.8, 2.8 and 3.6 THz at the site, and 3.1 and 4.0 THz across the saddle)", "PBEsol": "6.8e-7, 3.6e-3, 6.3e1, 1.4e4", "r²SCAN+rVV10": "1.8e-7, 1.2e-3, 3.0e1, 7.9e3", "RPBE": "6.7e-4, 8.8e-1, 3.2e3, 3.0e5", "fastest_over_slowest": "3.7e3, 7.1e2, 1.1e2, 38"}, "exchange with a surface atom": {"prefactor": "2.3e12, 2.3e12, 2.3e12, 2.3e12 (assumed to be that for hopping in the easiest direction, so these rates may be tenfold off or more)", "PBEsol": "8.2e0, 1.6e3, 6.8e5, 1.9e7", "r²SCAN+rVV10": "1.1e-1, 5.3e1, 6.0e4, 2.9e6", "RPBE": "7.2e1, 9.3e3, 2.4e6, 5.1e7", "fastest_over_slowest": "6.4e2, 1.7e2, 40, 17"}}, "routes_in_PBEsol": {"barrier for hopping, in the easiest direction": "Routes of this height span the whole plane. On the corrected potential one of them has 1 move, of 2.7 Å, and advances by (0.0, 2.7) Å.", "barrier for exchange with a surface atom": "On the corrected potential the Pd atom that is pushed out ends 3.8 Å from where the adatom was."}, "sites_and_saddles_in_PBEsol": {"lowest site": {"place": "a fourfold hollow", "nearest_neighbours_A": "4 Pd at 2.56", "height_over_the_clean_slab's_outermost_atom_A": 1.6, "most_displaced_atom_of_the_slab": "Pd, by 0.09 Å", "adatom's_Bader_charge_e": -0.17, "adatom's_Hirshfeld_moment_muB": 0.0, "change_in_the_work_function_eV": -0.05, "atoms_around_the_adatom_A": "Pt 0.00 0.00 0.00; Pd -1.43 1.43 -1.58; Pd -1.43 -1.43 -1.58; Pd 1.43 -1.43 -1.58; Pd 1.43 1.43 -1.57; Pd 0.00 0.00 -3.47"}, "saddle of the hop": {"energy_over_the_lowest_site_eV": 1.096, "place": "a bridge", "nearest_neighbours_A": "2 Pd at 2.44", "height_over_the_clean_slab's_outermost_atom_A": 1.81, "most_displaced_atom_of_the_slab": "Pd, by 0.20 Å", "adatom's_Bader_charge_e": -0.17, "adatom's_Hirshfeld_moment_muB": 0.0, "change_in_the_work_function_eV": -0.07, "adatom's_rough_share_of_the_motion_along_the_path": 0.91, "atoms_around_the_adatom_A": "Pt 0.00 0.00 0.00; Pd -1.56 0.00 -1.87; Pd 1.56 0.00 -1.87; Pd 1.37 -2.72 -1.76; Pd -1.38 -2.72 -1.76; Pd 1.37 2.72 -1.76; Pd -1.37 2.72 -1.76; Pd 0.00 -1.36 -3.68; Pd 0.00 1.36 -3.68"}, "saddle of the exchange": {"energy_over_the_lowest_site_eV": 0.677, "nearest_neighbours_A": "1 Pd at 2.43, 2 Pd at 2.46, 1 Pd at 2.67, 1 Pd at 2.84", "height_over_the_clean_slab's_outermost_atom_A": 1.01, "most_displaced_atom_of_the_slab": "Pd, by 1.31 Å, with its neighbours 1 Pt at 2.43, 2 Pd at 2.48, 1 Pd at 2.74, 1 Pd at 2.82 Å", "adatom's_Bader_charge_e": -0.18, "adatom's_Hirshfeld_moment_muB": 0.0, "change_in_the_work_function_eV": 0.11, "adatom's_rough_share_of_the_motion_along_the_path": 0.43, "atoms_around_the_adatom_A": "Pt 0.00 0.00 0.00; Pd -1.71 -1.71 -0.24; Pd 1.97 -1.08 -1.00; Pd -1.08 1.97 -1.00; Pd 1.77 1.77 -0.93; Pd 0.37 0.37 -2.79; Pd -2.33 0.40 -2.82; Pd 0.40 -2.33 -2.82; Pd -0.84 -3.90 -1.01; Pd -3.90 -0.85 -1.01"}, "end of the exchange": {"nearest_neighbours_A": "1 Pd at 2.56, 1 Pd at 2.65, 2 Pd at 2.69, 3 Pd at 2.71, 2 Pd at 2.82", "height_over_the_clean_slab's_outermost_atom_A": -0.05, "most_displaced_atom_of_the_slab": "Pd, by 2.50 Å, with its neighbours 1 Pt at 2.56, 2 Pd at 2.60, 1 Pd at 2.62 Å", "place": "in the place of the atom that it pushed out", "adatom's_Bader_charge_e": -0.18, "adatom's_Hirshfeld_moment_muB": 0.0, "change_in_the_work_function_eV": -0.18, "atoms_around_the_adatom_A": "Pt 0.00 0.00 0.00; Pd -1.35 -1.35 1.70; Pd 1.34 1.34 -1.86; Pd -0.03 2.69 0.07; Pd 2.69 -0.03 0.07; Pd -1.41 1.35 -1.87; Pd 1.35 -1.41 -1.87; Pd -1.41 -1.41 -1.84; Pd 0.03 -2.82 0.06; Pd -2.82 0.03 0.06; Pd -0.04 -0.04 -3.79; Pd 2.71 2.71 0.06; Pd 2.73 -2.78 0.06; Pd -2.78 2.73 0.06; Pd -2.80 -2.80 0.07"}}, "clean_surface": {"work_function_eV": {"PBEsol": 5.24, "r²SCAN+rVV10": 5.14, "RPBE": 4.89}, "top_layer's_d_band_centre_from_the_Fermi_level_eV": {"PBEsol": {"Pd": -1.73}}, "largest_Hirshfeld_moment_of_an_atom_muB": {"PBEsol": 0.0, "r²SCAN+rVV10": 0.47, "RPBE": 0.32}}, "free_atom": {"moment_muB": {"PBEsol": 2.0, "r²SCAN+rVV10": 2.0, "RPBE": 2.0}, "has_fractional_occupations_in": ["PBEsol"]}, "notes_on_the_results": {"doubts": ["The clean slab is magnetic in r²SCAN+rVV10 (up to 0.47 μB on an atom) and RPBE (up to 0.32 μB on an atom), but not in PBEsol. That magnetism may be an error of the functional, which its values then carry."]}, "run_times": ["r²SCAN+rVV10 relaxation of a bulk metal in the DFT code (1 atoms): 9 s on 8 vCPUs (AMD EPYC).", "r²SCAN+rVV10 relaxation of a clean slab (80 atoms): 1,175 s on 16 vCPUs (AMD EPYC).", "PBEsol relaxation of a bulk metal in the DFT code (1 atoms): 7 s on 8 vCPUs (AMD EPYC).", "PBEsol relaxation of a clean slab, 2 runs (80 atoms): 53 to 284 s each on 16 vCPUs (AMD EPYC).", "search for sites and paths on the learned potential PET-MAD-S v1.6.0 (81 atoms): 113 s on 8 vCPUs (Intel Xeon).", "PBEsol single points that steer the search in the DFT code, 3 runs (81 atoms): 16 s each on one H100.", "search for sites and paths on the learned potential PET-MAD-S v1.6.0, corrected to the DFT points so far, 2 runs (81 atoms): 283 to 340 s each on 8 vCPUs (AMD EPYC).", "PBEsol points that settle a minimum, and its search for lower states, in the DFT code, 2 runs (81 atoms): 35 to 46 s each on one H100.", "PBEsol points that settle a saddle, and its search for lower states, in the DFT code, 2 runs (81 atoms): 43 to 47 s each on one H100.", "PBEsol single point of a clean slab, with the search for lower states, in the DFT code (80 atoms): 264 s on 16 vCPUs (AMD EPYC).", "PBEsol states of a free atom in the DFT code (1 atoms): 16 s on 8 vCPUs (AMD EPYC).", "PBEsol single points for the adatom's vibrations in the DFT code, 2 runs (81 atoms): 21 to 26 s each on one H100.", "r²SCAN+rVV10 single point of a clean slab, with the search for lower states, in the DFT code (80 atoms): 31 s on one H100.", "r²SCAN+rVV10 states of a free atom in the DFT code (1 atoms): 323 s on 8 vCPUs (AMD EPYC).", "r²SCAN+rVV10 points that settle a minimum, and its search for lower states, in the DFT code (81 atoms): 69 s on one H100.", "r²SCAN+rVV10 points that settle a saddle, and its search for lower states, in the DFT code, 2 runs (81 atoms): 68 to 75 s each on one H100.", "RPBE relaxation of a bulk metal in the DFT code (1 atoms): 12 s on 8 vCPUs (AMD EPYC).", "RPBE relaxation of a clean slab, 2 runs (80 atoms): 61 to 484 s each on 16 vCPUs (AMD EPYC).", "RPBE single point of a clean slab, with the search for lower states, in the DFT code (80 atoms): 442 s on 16 vCPUs (AMD EPYC).", "RPBE states of a free atom in the DFT code (1 atoms): 24 s on 8 vCPUs (AMD EPYC).", "RPBE points that settle a minimum, and its search for lower states, in the DFT code (81 atoms): 47 s on one H100.", "RPBE points that settle a saddle, and its search for lower states, in the DFT code, 2 runs (81 atoms): 46 to 50 s each on one H100."]}